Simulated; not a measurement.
{"formula": "LiSr3IrO6", "space_group": "C2/c", "property": "Mössbauer parameters", "of": {"nucleus": "193Ir"}, "method": {"name": "r²SCAN", "program": "dft", "known_error": "These runs use the DFT code's usual PAW data, as the ground state did."}, "notes": ["The hyperfine field rests on the calculated magnetic order, leaves out its orbital and dipolar parts, which can be as large, and isn't given as a value. It has hardly been tested at this nucleus, and may be several times off.", "Spin–orbit coupling is left out, which can move the gradients at and beside Ir. In our tests it moved some heavy elements' by next to nothing, and Bi's in Bi₂Se₃ by over half.", "The gradients are those of the magnetic state, whose order, uneven filling of the orbitals or slight distortion can give a site a gradient or an asymmetry that the structure's symmetry forbids.", "The gradient at Ir depends on how its open d shell is filled, which spin–orbit coupling, left out here, can change. In our tests on four salts of Fe with nearly degenerate d orbitals, the splittings were mostly 1.6 to 3 times too large.", "The remaining notes are on the crystal's structure and ground state.", "The magnetic orders were compared without spin–orbit coupling, which is strong on Ir, and can change which is lowest.", "r²SCAN can choose the wrong magnetic order, or give one to a crystal that really has none."], "caution": "The crystal's structure or ground state is in some doubt; see the notes after the results.", "values": {"sites": {"Ir": {"isomer_shift_mm_per_s": 0.13, "quadrupole_splitting_mm_per_s": 3.66, "Vzz_1e21_V_per_m2": 23.5, "asymmetry": 0.25, "Vzz_axis": "towards a neighbouring O", "contact_hyperfine_field_T": null}}}, "structure": {"cell": {"a": 9.163, "b": 9.646, "c": 6.757, "beta": 92.5}, "sites": [["Li", "4e", 0, 0.7391, 0.25], ["Sr", "4e", 0, 0.3924, 0.25], ["Sr", "8f", 0.1842, 0.0713, 0.3934], ["Ir", "4c", 0.25, 0.25, 0], ["O", "8f", 0.0721, 0.1524, 0.0553], ["O", "8f", 0.1297, 0.4138, 0.9137], ["O", "8f", 0.2264, 0.1843, 0.7184]], "relaxed_in": "r²SCAN", "starting_structure": "a calculated one from the Materials Project"}, "ground_state": {"method": "r²SCAN", "program": "dft", "energy_above_hull_meV_per_atom": 0, "magnetic_order": "antiferromagnetic"}, "notes_on_the_results": {"notes": ["The parameters are for atoms at rest. Velocities are for the γ ray of 73 keV. The splitting has the sign of eQVzz, for the ground level's tabulated quadrupole moment Q of +751 mb (Stone, IAEA, INDC(NDS)-0833, 2021).", "At Ir the calculation gives a contact hyperfine field of size 60.1 T.", "By Löwdin's projections in the DFT code, Ir's d orbitals hold 6.80 electrons, and dxy + dx²−y² − (dxz + dyz)/2 − dz² is +0.48, with z along the axis of Vzz. These counts move charge from anions to cations, so they compare only between sites with like neighbours, and to about 0.03 electron. A positive imbalance makes Vzz more positive, but uneven p orbitals, which aren't counted, often outweigh it.", "The isomer shift is against Ir metal, from the density at the nucleus by a straight line that is fitted to the measured shifts of 7 sites. So few sites make the known error itself unsure, and five of them are complex ions, which we calculated in salts of our own choice.", "The remaining notes are on the crystal's structure and ground state.", "The crystal's relaxation began in space group R-3c with 22 atoms in the primitive cell, and didn't keep that symmetry.", "Against the structure on which the magnetic orders were first compared, the lowest one's relaxation strains the crystal by up to 1.3% and shifts atoms by up to 0.11 Å.", "Without a U, the gap in r²SCAN of a compound with moments on an open d shell can be several times too narrow.", "By the formula's charges, its Ir has four 5d electrons, and in an octahedron spin–orbit coupling usually leaves such an ion with no moment (J = 0). So the real crystal may well have no moments on Ir, and no order of them. In our tests K₂OsBr₆ and Ba₂YIrO₆ kept their moments even with the coupling, though both are really non-magnetic (Warzanowski et al., doi:10.1103/PhysRevB.108.125120, 2023; and Hammerath et al., arXiv:1707.06027, 2017).", "We don't give the band gap with spin–orbit coupling, which is in doubt."]}, "run_times": {"this_property": ["r²SCAN single point with electric field gradients (44 atoms, 250 k-points, spin-polarised): 1.9 min on 16 vCPUs (Intel Xeon).", "r²SCAN single point (44 atoms, 250 k-points, spin-polarised): 2.9 min on 16 vCPUs (AMD EPYC).", "Together these used 77 vCPU-minutes."]}}